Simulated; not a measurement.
{"formula": "SrTiO3", "space_group": "Pm-3m", "property": "a dopant's or impurity's charge states, levels and formation energy", "of": {"defect": "Ru on Ti's site"}, "series": ["Guests on Ti's site in SrTiO3 (Pm-3m)", "Ru on Ti's site in different crystals"], "results": {"r²SCAN": {"method": {"name": "r²SCAN supercell at one k-point, searched from several starting structures in PBEsol, corrected for its size, and set against HSE06's band edges, with the energies of the states that are stable or nearly so from a larger supercell of 130 atoms", "program": "VASP 6.6.1 for the supercells and the alignment of the band edges, and our DFT code for the host's permittivities, gap in HSE06 and competing phases, with our own scripts for the search, the relaxations and the size correction", "known_error": "As it's run here, against 33 measured levels of 4d and 5d metals on a site (21 in Si or Ge), this method was 0.18 eV off on average, or 14% of the gap (35% at worst), and mostly too high, where guessing mid-gap is 26% off. Any that it didn't find in the gap (5) count as at its edge. That passed our mark. The tests of the method as it's run here weren't blind: the calculation, and our rules for which values count, were refined after results on those cases had been seen, though nothing was fitted to them. Formation energies were checked only for 8 interstitial 3d metals in Si, and were 0.43 eV (16%) from measured ones on average, and mostly too low.", "formation_energies": "They are VASP's, all lowered by 0.05 eV, which is our DFT code's difference from it on single points at a charge of +1, each with its own elements. That is because VASP's PAW files here are lighter. At a charge of +4 the shifted energy still lies about 0.15 eV above our DFT code's."}, "values": {"host_band_gap_in_HSE06_eV": 3.33, "stable_charges": [2, 1, 0, -1, -2], "further_charges_may_be_stable": true, "transition_levels": [{"charges": "+2/+1", "above_valence_band_eV": 0.71, "below_conduction_band_eV": 2.62}, {"charges": "+1/0", "above_valence_band_eV": 2.1, "below_conduction_band_eV": 1.23}, {"charges": "0/-1", "above_valence_band_eV": 2.38, "below_conduction_band_eV": 0.95}, {"charges": "-1/-2", "above_valence_band_eV": 2.44, "below_conduction_band_eV": 0.89}], "formation_energy_with_fermi_level_at_valence_band_top_eV": {"+2": -2.79, "+1": -2.09, "0": 0.02, "-1": 2.4, "-2": 4.84}, "formation_energy_with_fermi_level_in_mid_gap_eV": -0.42, "growth_for_these_energies": {"favours_the_defect": "most", "chemical_potentials_from_elements_at_0_K_eV": {"Ru": 0.0, "Ti": -6.88}, "in_equilibrium_with": ["solid Sr₂TiRuO₆ from OQMD"]}, "unpaired_electrons": {"+2": 2, "+1": 3, "0": 2, "-1": 1, "-2": 0}}, "bader_charges": {"method": "Bader's partition of r²SCAN's density in our DFT code, on VASP's structures and spins, in units of e. They are usually much smaller than formal charges.", "by_the_cell's_charge": {"+4": {"guest": 2.44, "atom_that_it_replaces": 2.34, "nearest_neighbours": [{"element": "O", "count": 6, "mean_charge": -1.04, "in_the_perfect_crystal": -1.32}]}, "+2": {"guest": 2.27, "atom_that_it_replaces": 2.34, "nearest_neighbours": [{"element": "O", "count": 6, "mean_charge": -1.15, "in_the_perfect_crystal": -1.32}]}, "+1": {"guest": 2.14, "atom_that_it_replaces": 2.34, "nearest_neighbours": [{"element": "O", "count": 6, "mean_charge": -1.21, "in_the_perfect_crystal": -1.32}]}, "0": {"guest": 1.9, "atom_that_it_replaces": 2.34, "nearest_neighbours": [{"element": "O", "count": 6, "mean_charge": -1.24, "in_the_perfect_crystal": -1.32}]}, "−1": {"guest": 1.66, "atom_that_it_replaces": 2.34, "nearest_neighbours": [{"element": "O", "count": 6, "mean_charge": -1.26, "in_the_perfect_crystal": -1.32}]}, "−2": {"guest": 1.4, "atom_that_it_replaces": 2.34, "nearest_neighbours": [{"element": "O", "count": 6, "mean_charge": -1.27, "in_the_perfect_crystal": -1.32}]}}}, "second_code": {"method": "Our DFT code repeated the stable states in r²SCAN as single points on VASP's structures and spins, with its own PAW files and its own energies of the elements. It then searched each for a lower electronic state, with the spin free and the atoms held. The structures, the band edges, any change in a larger supercell and any hydrogen-like estimate are taken from the first calculation, so those aren't checked.", "levels_above_valence_band": {"(+2/+1)": {"VASP_eV": 0.71, "dft_eV": 0.76, "difference_as_percent_of_the_gap": 1.7}, "(+1/0)": {"VASP_eV": 2.1, "dft_eV": 2.11, "difference_as_percent_of_the_gap": 0.2}, "(0/−1)": {"VASP_eV": 2.38, "dft_eV": 2.38, "difference_as_percent_of_the_gap": 0.1}, "(−1/−2)": {"VASP_eV": 2.44, "dft_eV": 2.49, "difference_as_percent_of_the_gap": 1.4}}, "formation_energy_from_the_elements_in_mid_gap": {"VASP_eV": 6.51, "dft_eV": 6.46, "difference_as_percent": -0.8}, "search_by_charge": {"+4": "It found no state more than 0.05 eV lower.", "+2": "It found no state more than 0.05 eV lower.", "+1": "It found no state more than 0.05 eV lower.", "0": "It found no state more than 0.05 eV lower.", "−1": "It found no state more than 0.05 eV lower.", "−2": "It found no state more than 0.05 eV lower."}}, "g0w0": {"method": "Our DFT code ran G₀W₀ from r²SCAN, without spin–orbit coupling, on the host's own cell, with a k-mesh of 4×4×4, and on the defect's closed shells, with the supercell's 60 sites and one k-point. A closed shell's quasiparticle gives the level with the atoms held, and our own code corrects that for the cell's size, taking its charge as a point. VASP's energy of the relaxation that follows is added where an electron leaves, and subtracted where one arrives. A level that takes several electrons at once is the mean of its steps. These levels weren't converged in the cell's size or checked against measurements, and a d or f level can depend strongly on the functional from which G₀W₀ starts.", "host's_gap_eV": 3.41, "levels": {"(−1/−2)": {"r²SCAN's_level_as_percent_of_HSE06's_gap": 73, "G₀W₀'s_level_above_its_valence_band_eV": 2.46, "as_percent_of_its_gap": 72, "steps": [{"from_charge": -2, "to_charge": -1, "G₀W₀'s_level_with_the_atoms_held_eV": 2.1, "r²SCAN's_relaxation_energy_eV": 0.38, "change_in_a_larger_supercell_eV": -0.03}]}}}}, "HSE06": {"method": {"name": "HSE06 supercell at one k-point, with the atoms relaxed from where r²SCAN left them after a search in PBEsol, and corrected for its size, with r²SCAN's changes of energy in a larger supercell of 130 atoms", "program": "Our DFT code, after the semilocal runs in VASP 6.6.1, with our own scripts for the search, the relaxations and the size correction", "known_error": "As it's run here, against 33 measured levels of 4d and 5d metals on a site (21 in Si or Ge), this method was 0.12 eV off on average, or 10% of the gap (32% at worst), and mostly too high, where guessing mid-gap is 26% off. Any that it didn't find in the gap (6) count as at its edge. That passed our mark. The tests of the method as it's run here weren't blind: the calculation, and our rules for which values count, were refined after results on those cases had been seen, though nothing was fitted to them."}, "values": {"host_band_gap_eV": 3.33, "stable_charges": null, "transition_levels": [{"charges": "+4/+3", "above_valence_band_eV": null, "below_conduction_band_eV": null}, {"charges": "+3/+2", "above_valence_band_eV": 0.22, "below_conduction_band_eV": 3.11}, {"charges": "+2/+1", "above_valence_band_eV": 0.46, "below_conduction_band_eV": 2.87}, {"charges": "+1/0", "above_valence_band_eV": 1.84, "below_conduction_band_eV": 1.49}, {"charges": "0/-1", "above_valence_band_eV": 2.29, "below_conduction_band_eV": 1.04}, {"charges": "-1/-2", "above_valence_band_eV": 2.6, "below_conduction_band_eV": 0.73}], "capture_of_a_carrier": {"charge_before": 0, "captures": "hole", "zero_phonon_line_eV": 1.84, "relaxation_energy_eV": 0.85, "mean_phonon_energy_meV": 85, "huang_rhys_factor": 10.0, "classical_barrier_to_nonradiative_capture_eV": 0.29, "emission_peak_if_radiative_eV": 0.99, "emission_width_at_300_K_eV": 0.66}}}, "DD-RSH-CAM": {"method": {"name": "DD-RSH-CAM supercell at one k-point, with the atoms relaxed from where r²SCAN left them after a search in PBEsol, and corrected for its size, with r²SCAN's changes of energy in a larger supercell of 130 atoms", "program": "Our DFT code, after the semilocal runs in VASP 6.6.1, with our own scripts for the search, the relaxations and the size correction", "known_error": "As it's run here, against 31 measured levels of 4d and 5d metals on a site (21 in Si or Ge), this method was 0.17 eV off on average, or 13% of the gap (32% at worst), and mostly too high, where guessing mid-gap is 25% off. Any that it didn't find in the gap (6) count as at its edge. That passed our mark. It gave no value for 2 more. The tests of the method as it's run here weren't blind: the calculation, and our rules for which values count, were refined after results on those cases had been seen, though nothing was fitted to them."}, "values": {"host_band_gap_eV": 4.27, "stable_charges": null, "transition_levels": [{"charges": "+4/+3", "above_valence_band_eV": null, "below_conduction_band_eV": null}, {"charges": "+3/+2", "above_valence_band_eV": 0.33, "below_conduction_band_eV": 3.94}, {"charges": "+2/+1", "above_valence_band_eV": 0.51, "below_conduction_band_eV": 3.76}, {"charges": "+1/0", "above_valence_band_eV": 2.24, "below_conduction_band_eV": 2.03}, {"charges": "0/-1", "above_valence_band_eV": 2.76, "below_conduction_band_eV": 1.51}, {"charges": "-1/-2", "above_valence_band_eV": 3.17, "below_conduction_band_eV": 1.1}], "capture_of_a_carrier": {"charge_before": 0, "captures": "hole", "zero_phonon_line_eV": 2.24, "relaxation_energy_eV": 0.94, "mean_phonon_energy_meV": 87, "huang_rhys_factor": 10.9, "classical_barrier_to_nonradiative_capture_eV": 0.44, "emission_peak_if_radiative_eV": 1.29, "emission_width_at_300_K_eV": 0.7}}}}, "formation_energy_from_the_elements_in_mid_gap": {"about": "The guest comes from its element at 0 K, and any atom that it replaces returns to its own, so no compound limits their chemical potentials. The Fermi level is in the middle of HSE06's gap, and each method has its own lowest charge there. The elements have r²SCAN's structures and magnetic orders in each method, but for weak moments and moves worth under 0.05 eV, and any change that r²SCAN found in a larger supercell is added in each. Unless it's noted otherwise, the r²SCAN and rev-vdW-DF2 values are VASP's, shifted by our DFT code's difference from it on single points in r²SCAN. The HSE06 value comes from the same code and supercells as its levels, with no dispersion forces. The rev-vdW-DF2 value comes from single points in VASP on r²SCAN's structures and spins, at each charge within 0.5 eV of the lowest in r²SCAN. HSE06's and rev-vdW-DF2's formation energies haven't been checked against measurements.", "r²SCAN": {"program": "VASP, shifted towards our DFT code", "charge": 1, "energy_eV": 6.46}, "HSE06": {"no_value": "It isn't settled in this method."}, "rev-vdW-DF2": {"program": "VASP, shifted towards our DFT code", "charge": 1, "energy_eV": 6.54}, "agreement": {"on_the_sign": "they agree", "spread_eV": 0.08, "spread_as_percent_of_the_mean_size": 1}}, "explaining_quantities": {"about": "These are for the first supercell, and the charges that came out stable, except those whose energy is only an estimate. Each functional relaxes from the last one's structure, and stops once it's predicted to gain under 8 meV more (16 in r²SCAN, after its first step), so distances may be a few hundredths of an Å off its own minimum, or still the last one's. One k-point can split bonds that should be equal, by as much as 6% for a soft centre in a narrow gap, and so a splitting of that size doesn't show a real distortion. A guest's move off its site may be false too. Orbitals are Kohn–Sham ones at the supercell's one k-point, which misses the band edges, and count from that functional's own valence-band top with no correction for the cell's charge, so they aren't transition levels. The nearest atoms needn't all be bonded.", "host_band_edges_on_r²SCAN's_structure_with_the_mean_potentials_aligned": {"r²SCAN": {"valence_band_top_eV": 0.0, "conduction_band_bottom_eV": 2.24}, "HSE06": {"valence_band_top_eV": -0.7, "conduction_band_bottom_eV": 2.63}}, "r²SCAN": {"moments_and_shares": "within VASP's atomic spheres", "nearest_atoms_of_the_replaced_atom_Å": {"O": [1.95, 1.95, 1.95, 1.95, 1.95, 1.95]}, "by_charge": {"+4": {"is_settled": false, "no_atom_moved_in_this_functional": true, "nearest_atoms_Å": {"O": [1.87, 1.87, 1.87, 1.87, 1.87, 1.87]}, "guest_off_its_site_Å": 0.0, "largest_move_of_a_host_atom_Å": 0.09, "the_cell's_moment_μB": 0, "highest_filled_orbital": {"eV": -0.21, "percent_on_the_guest": 1}, "lowest_empty_orbital": {"eV": 0.09, "percent_on_the_guest": 47}}, "+2": {"no_atom_moved_in_this_functional": true, "nearest_atoms_Å": {"O": [1.89, 1.89, 1.9, 1.9, 1.94, 1.94]}, "guest_off_its_site_Å": 0.0, "largest_move_of_a_host_atom_Å": 0.07, "the_cell's_moment_μB": 2, "moment_on_the_guest_μB": 1.32, "highest_filled_orbital": {"eV": -0.05, "percent_on_the_guest": 39}, "lowest_empty_orbital": {"eV": 0.25, "percent_on_the_guest": 49}}, "+1": {"nearest_atoms_Å": {"O": [1.94, 1.94, 1.94, 1.94, 1.94, 1.94]}, "guest_off_its_site_Å": 0.0, "largest_move_of_a_host_atom_Å": 0.04, "the_cell's_moment_μB": 3, "moment_on_the_guest_μB": 1.97, "highest_filled_orbital": {"eV": 0.08, "percent_on_the_guest": 44}, "lowest_empty_orbital": {"eV": 1.67, "percent_on_the_guest": 62}}, "0": {"nearest_atoms_Å": {"O": [1.94, 1.94, 1.99, 2.0, 2.0, 2.0]}, "guest_off_its_site_Å": 0.0, "largest_move_of_a_host_atom_Å": 0.05, "the_cell's_moment_μB": 2, "moment_on_the_guest_μB": 1.44, "highest_filled_orbital": {"eV": 1.25, "percent_on_the_guest": 65}, "lowest_empty_orbital": {"eV": 1.85, "percent_on_the_guest": 64}}, "-1": {"nearest_atoms_Å": {"O": [1.99, 1.99, 2.0, 2.0, 2.03, 2.03]}, "guest_off_its_site_Å": 0.0, "largest_move_of_a_host_atom_Å": 0.08, "the_cell's_moment_μB": 1, "moment_on_the_guest_μB": 0.8, "highest_filled_orbital": {"eV": 1.49, "percent_on_the_guest": 66}, "lowest_empty_orbital": {"eV": 2.04, "percent_on_the_guest": 62}}, "-2": {"nearest_atoms_Å": {"O": [2.03, 2.03, 2.03, 2.04, 2.04, 2.04]}, "guest_off_its_site_Å": 0.01, "largest_move_of_a_host_atom_Å": 0.21, "the_cell's_moment_μB": 0, "highest_filled_orbital": {"eV": 1.66, "percent_on_the_guest": 68}, "lowest_empty_orbital": {"eV": 2.83, "percent_on_the_guest": 3}}}}, "HSE06": {"moments_and_shares": "Hirshfeld's and Voronoi's, in our DFT code", "nearest_atoms_of_the_replaced_atom_Å": {"O": [1.95, 1.95, 1.95, 1.95, 1.95, 1.95]}, "by_charge": {"+4": {"is_settled": false, "nearest_atoms_Å": {"O": [1.83, 1.83, 1.83, 1.83, 1.83, 1.83]}, "guest_off_its_site_Å": 0.0, "largest_move_of_a_host_atom_Å": 0.13, "the_cell's_moment_μB": 0, "highest_filled_orbital": {"eV": -0.13, "percent_on_the_guest": 0}, "lowest_empty_orbital": {"eV": 0.87, "percent_on_the_guest": 41}}, "+3": {"is_settled": false, "nearest_atoms_Å": {"O": [1.82, 1.82, 1.87, 1.88, 1.88, 1.88]}, "guest_off_its_site_Å": 0.0, "largest_move_of_a_host_atom_Å": 0.13, "the_cell's_moment_μB": 1, "moment_on_the_guest_μB": 0.6, "highest_filled_orbital": {"eV": -0.11, "percent_on_the_guest": 0}, "lowest_empty_orbital": {"eV": 1.11, "percent_on_the_guest": 43}}, "+2": {"is_settled": false, "nearest_atoms_Å": {"O": [1.87, 1.87, 1.87, 1.87, 1.94, 1.94]}, "guest_off_its_site_Å": 0.0, "largest_move_of_a_host_atom_Å": 0.1, "the_cell's_moment_μB": 2, "moment_on_the_guest_μB": 1.27, "highest_filled_orbital": {"eV": -0.11, "percent_on_the_guest": 0}, "lowest_empty_orbital": {"eV": 1.31, "percent_on_the_guest": 44}}, "+1": {"is_settled": false, "nearest_atoms_Å": {"O": [1.93, 1.93, 1.93, 1.93, 1.93, 1.93]}, "guest_off_its_site_Å": 0.0, "largest_move_of_a_host_atom_Å": 0.05, "the_cell's_moment_μB": 3, "moment_on_the_guest_μB": 1.96, "highest_filled_orbital": {"eV": -0.08, "percent_on_the_guest": 31}, "lowest_empty_orbital": {"eV": 2.81, "percent_on_the_guest": 51}}, "0": {"is_settled": false, "nearest_atoms_Å": {"O": [1.92, 1.92, 1.99, 1.99, 1.99, 1.99]}, "guest_off_its_site_Å": 0.0, "largest_move_of_a_host_atom_Å": 0.04, "the_cell's_moment_μB": 2, "moment_on_the_guest_μB": 1.41, "highest_filled_orbital": {"eV": 1.09, "percent_on_the_guest": 53}, "lowest_empty_orbital": {"eV": 3.17, "percent_on_the_guest": 49}}, "-1": {"is_settled": false, "nearest_atoms_Å": {"O": [2.0, 2.0, 2.0, 2.0, 2.04, 2.04]}, "guest_off_its_site_Å": 0.0, "largest_move_of_a_host_atom_Å": 0.09, "the_cell's_moment_μB": 1, "moment_on_the_guest_μB": 0.77, "highest_filled_orbital": {"eV": 1.46, "percent_on_the_guest": 58}, "lowest_empty_orbital": {"eV": 3.42, "percent_on_the_guest": 44}}, "-2": {"is_settled": false, "nearest_atoms_Å": {"O": [2.04, 2.04, 2.05, 2.05, 2.05, 2.05]}, "guest_off_its_site_Å": 0.0, "largest_move_of_a_host_atom_Å": 0.2, "the_cell's_moment_μB": 0, "highest_filled_orbital": {"eV": 1.88, "percent_on_the_guest": 61}, "lowest_empty_orbital": {"eV": 3.96, "percent_on_the_guest": 2}}}}, "DD-RSH-CAM": {"moments_and_shares": "Hirshfeld's and Voronoi's, in our DFT code", "nearest_atoms_of_the_replaced_atom_Å": {"O": [1.95, 1.95, 1.95, 1.95, 1.95, 1.95]}, "by_charge": {"+4": {"is_settled": false, "nearest_atoms_Å": {"O": [1.82, 1.82, 1.82, 1.82, 1.82, 1.82]}, "guest_off_its_site_Å": 0.0, "largest_move_of_a_host_atom_Å": 0.14, "the_cell's_moment_μB": 0, "highest_filled_orbital": {"eV": -0.11, "percent_on_the_guest": 0}, "lowest_empty_orbital": {"eV": 1.43, "percent_on_the_guest": 42}}, "+3": {"is_settled": false, "nearest_atoms_Å": {"O": [1.88, 1.89, 1.89, 1.9, 1.9, 1.91]}, "guest_off_its_site_Å": 0.01, "largest_move_of_a_host_atom_Å": 0.16, "the_cell's_moment_μB": 1, "moment_on_the_guest_μB": 1.6, "highest_filled_orbital": {"eV": -0.11, "percent_on_the_guest": 0}, "lowest_empty_orbital": {"eV": 2.02, "percent_on_the_guest": 13}}, "+2": {"is_settled": false, "nearest_atoms_Å": {"O": [1.86, 1.86, 1.87, 1.87, 1.94, 1.94]}, "guest_off_its_site_Å": 0.0, "largest_move_of_a_host_atom_Å": 0.11, "the_cell's_moment_μB": 2, "moment_on_the_guest_μB": 1.4, "highest_filled_orbital": {"eV": -0.09, "percent_on_the_guest": 0}, "lowest_empty_orbital": {"eV": 1.79, "percent_on_the_guest": 42}}, "+1": {"is_settled": false, "nearest_atoms_Å": {"O": [1.93, 1.93, 1.93, 1.93, 1.93, 1.93]}, "guest_off_its_site_Å": 0.0, "largest_move_of_a_host_atom_Å": 0.05, "the_cell's_moment_μB": 3, "moment_on_the_guest_μB": 2.08, "highest_filled_orbital": {"eV": -0.11, "percent_on_the_guest": 0}, "lowest_empty_orbital": {"eV": 3.7, "percent_on_the_guest": 53}}, "0": {"is_settled": false, "nearest_atoms_Å": {"O": [1.92, 1.92, 2.0, 2.0, 2.0, 2.0]}, "guest_off_its_site_Å": 0.0, "largest_move_of_a_host_atom_Å": 0.04, "the_cell's_moment_μB": 2, "moment_on_the_guest_μB": 1.49, "highest_filled_orbital": {"eV": 0.94, "percent_on_the_guest": 52}, "lowest_empty_orbital": {"eV": 4.14, "percent_on_the_guest": 49}}, "-1": {"is_settled": false, "nearest_atoms_Å": {"O": [2.0, 2.0, 2.0, 2.0, 2.04, 2.04]}, "guest_off_its_site_Å": 0.0, "largest_move_of_a_host_atom_Å": 0.09, "the_cell's_moment_μB": 1, "moment_on_the_guest_μB": 0.81, "highest_filled_orbital": {"eV": 1.44, "percent_on_the_guest": 58}, "lowest_empty_orbital": {"eV": 4.46, "percent_on_the_guest": 39}}, "-2": {"is_settled": false, "nearest_atoms_Å": {"O": [2.06, 2.06, 2.07, 2.07, 2.07, 2.07]}, "guest_off_its_site_Å": 0.0, "largest_move_of_a_host_atom_Å": 0.19, "the_cell's_moment_μB": 0, "highest_filled_orbital": {"eV": 1.83, "percent_on_the_guest": 64}, "lowest_empty_orbital": {"eV": 4.91, "percent_on_the_guest": 1}}}}}, "structure": {"host": {"relaxed_in": "r²SCAN", "relaxed_by": "our DFT code", "cell": {"a": 3.907}, "sites": [["Sr", "1a", 0, 0, 0], ["Ti", "1b", 0.5, 0.5, 0.5], ["O", "3c", 0, 0.5, 0.5]], "starting_structure": "a measured one from the Crystallography Open Database"}, "defect_in_r²SCAN": {"supercell_vectors_Å": [[3.907, 7.813, 3.907], [3.907, 3.907, -7.813], [-3.907, 7.813, -3.907]], "the_16_nearest_atoms_from_the_guest_by_charge_Å": {"+4, not settled": [["O", 0.0, 1.87, 0.0], ["O", -1.87, 0.01, -0.01], ["O", 1.87, -0.01, 0.01], ["O", 0.0, -1.87, 0.0], ["O", 0.01, -0.01, 1.87], ["O", -0.01, 0.01, -1.87], ["Sr", 1.98, -1.99, 1.98], ["Sr", -1.98, 1.99, -1.99], ["Sr", 1.99, 1.98, 1.99], ["Sr", -1.99, -1.98, -1.99], ["Sr", -1.99, 1.98, 1.99], ["Sr", -1.99, -1.98, 1.99], ["Sr", 1.99, -1.98, -1.99], ["Sr", 1.99, 1.98, -1.99], ["Ti", -0.01, 3.98, -0.01], ["Ti", 0.01, -3.98, 0.01]], "+2": [["O", 0.0, 0.0, -1.89], ["O", 0.0, 0.0, 1.89], ["O", 1.9, 0.0, 0.01], ["O", -1.9, -0.01, -0.01], ["O", -0.01, 1.94, 0.0], ["O", 0.01, -1.94, 0.0], ["Sr", 1.96, 1.96, -1.97], ["Sr", -1.97, 1.97, 1.96], ["Sr", -1.96, 1.97, -1.96], ["Sr", 1.97, -1.97, -1.96], ["Sr", 1.97, 1.96, 1.97], ["Sr", 1.96, -1.98, 1.96], ["Sr", -1.97, -1.97, -1.97], ["Sr", -1.96, -1.97, 1.97], ["Ti", -0.01, 3.93, -0.01], ["Ti", 0.01, -3.94, 0.01]], "+1": [["O", -1.94, -0.01, 0.0], ["O", 1.94, 0.01, 0.0], ["O", 0.01, -1.94, 0.0], ["O", -0.01, 1.94, 0.0], ["O", 0.0, 0.0, 1.94], ["O", 0.0, 0.0, -1.94], ["Sr", 1.96, 1.95, 1.96], ["Sr", 1.96, -1.96, 1.96], ["Sr", -1.97, -1.95, -1.96], ["Sr", 1.96, -1.96, -1.96], ["Sr", 1.96, 1.96, -1.96], ["Sr", -1.96, 1.96, 1.96], ["Sr", -1.96, -1.96, 1.96], ["Sr", -1.96, 1.96, -1.96], ["Ti", 0.01, -3.94, 0.01], ["Ti", -0.01, 3.94, -0.01]], "0": [["O", -1.94, -0.01, 0.01], ["O", 1.94, 0.01, -0.01], ["O", 0.01, 0.0, -1.99], ["O", -0.01, 0.0, 2.0], ["O", 0.0, -2.0, 0.0], ["O", 0.0, 2.0, 0.0], ["Sr", -1.95, 1.95, -1.96], ["Sr", -1.95, -1.95, -1.97], ["Sr", 1.95, -1.95, 1.97], ["Sr", 1.95, -1.95, -1.97], ["Sr", 1.95, 1.95, 1.97], ["Sr", -1.95, 1.95, 1.97], ["Sr", 1.95, 1.95, -1.97], ["Sr", -1.95, -1.95, 1.97], ["Ti", 0.0, 3.9, 0.0], ["Ti", 0.0, -3.9, 0.0]], "-1": [["O", 0.0, -1.99, -0.01], ["O", 0.0, 1.99, 0.0], ["O", -2.0, -0.01, 0.01], ["O", 2.0, 0.01, -0.01], ["O", 0.02, 0.01, -2.03], ["O", -0.02, 0.0, 2.03], ["Sr", -1.95, -1.95, -1.96], ["Sr", -1.95, 1.94, -1.96], ["Sr", 1.95, -1.94, 1.96], ["Sr", 1.95, 1.95, 1.96], ["Sr", 1.95, -1.95, -1.97], ["Sr", -1.95, 1.95, 1.97], ["Sr", 1.96, 1.95, -1.97], ["Sr", -1.96, -1.95, 1.97], ["Ti", 0.01, 0.0, -3.88], ["Ti", -0.01, 0.0, 3.88]], "-2": [["O", 0.03, 0.0, -2.03], ["O", -0.05, -0.01, 2.03], ["O", -0.17, 2.03, 0.0], ["O", 0.16, -2.03, 0.0], ["O", 2.03, 0.16, 0.02], ["O", -2.03, -0.18, -0.02], ["Sr", -1.96, 1.94, -1.93], ["Sr", 1.95, -1.95, 1.93], ["Sr", 1.94, 1.95, 1.95], ["Sr", 1.95, 1.95, -1.94], ["Sr", 1.95, -1.94, -1.95], ["Sr", -1.95, 1.93, 1.95], ["Sr", -1.95, -1.96, 1.94], ["Sr", -1.94, -1.96, -1.95], ["Ti", 0.01, 0.0, -3.87], ["Ti", -0.01, -0.01, 3.87]]}}}, "notes": {"on all the methods": ["The perfect crystal gains by a distortion that a defect or a carrier set off in another calculation, so it is probably unstable at 0 K. These numbers count from the undistorted form, and a state whose cell has taken up that distortion comes out too low.", "Charges from +4 to −4 were calculated, in a supercell of 60 atoms whose images lie 9.6 Å apart. There, at one mean-value k-point, away from Γ, VASP relaxed 75 defect structures with PBEsol, and then, with r²SCAN, the best at each charge that the defect held. A relaxation stops, often at its first step in the second functional, once it is predicted to gain under 4 meV more in the first or 8 meV in the second (16 after its first step), and that gain is counted. One that runs out of steps may have up to 50 meV left. The size correction (after Kumagai and Oba) uses a static permittivity taken as over 200. In our DFT code's perturbation theory with r²SCAN a polar vibration is imaginary, at 91i cm⁻¹, so the crystal has no static permittivity of its own, and that vibration is taken as real and very soft. Of the structures in PBEsol, 44 began from random distortions, at charges of +4, +3, +2, +1, 0, −1 and −2. Where PBEsol left other forms near the best there, the lowest few were relaxed in r²SCAN too. That stage found no clearly lower state that is counted. Since the first supercell's size can decide between close structures, three more of them, at charges of +1, −1 and −2, were relaxed in r²SCAN in a larger one too. So was one that came of relaxing a winner's structure at a nearby charge in the first supercell, at a charge of 0. For the charge −2 such a structure lies 0.15 eV (5% of HSE06's gap) below the earlier choice there, and 0.08 eV below it in the first supercell. It takes that one's place in both cells. A structure that was replaced didn't go on to the hybrids, in which it could be the lower.", "Only the nearest neighbours are listed, so longer bonds may be left out.", "Every value leaves out spin–orbit coupling, which in r²SCAN narrows the host's gap by 0.02 eV (1%).", "The host was relaxed with its symmetry kept. On a coarser k-mesh that both codes took, VASP's gap with the supercell's PAW files differs from our DFT code's in HSE06 by −0.077 eV (−2.3%), and in DD-RSH-CAM by −0.089 eV (−2.1%). The conduction-band bottom is set by our DFT code's gap, so depths below it from VASP's cells would change by as much against VASP's own.", "DD-RSH-CAM's share of exact exchange comes from the electronic permittivity in r²SCAN, and wasn't made self-consistent. Fitted to the screening in the random-phase approximation on r²SCAN's bands, its inverse range is 1.43 Å⁻¹.", "The search can still miss a lower structure. In 91 settled defects of a random sample, twelve further random starting structures at each charge that they held lowered the least energy at some Fermi level by over 0.1 eV in 11, in r²SCAN's first supercell. The median of those falls was 0.4 eV (17% of the gap), and the largest 1.9 eV. Counting unstable charges too, 27 of 424 states fell by over 0.1 eV. This record's values include no such further random structures.", "To scale any error here, 0.1 eV is 3% of this crystal's gap in HSE06. The tests and other runs of ours that the methods' notes cite mostly used earlier builds of the programs."], "on r²SCAN": ["Aligned by the mean electrostatic potential, HSE06's valence-band top lies 0.70 eV below r²SCAN's, and its conduction-band bottom 0.39 eV above r²SCAN's, whose gap is 2.24 eV with the supercell's settings. Unless it is said below, a deep level stays put while those edges move, so its depth changes by that edge's shift.", "With r²SCAN, VASP also relaxed the states that are stable or nearly so in a larger supercell, of 130 atoms whose images lie 12.4 Å apart, and corrected them likewise. That changed their energies by +0.34 eV at +3, +0.16 eV at +2, +0.03 eV at +1, −0.08 eV at 0, −0.11 eV at −1 and −0.13 eV at −2. One more state was run in that cell, but at a charge of +4, a filled level lies too near an empty one there to be sure that it holds its electrons, so its energy is less sure. The results include those changes, while the structures and the relaxation that follows a capture are the first cell's. Any other charge takes the change of the nearest one that was repeated, or of that one's earlier structure where the larger cell chose another. Counting from the valence-band top, and with the structures that the larger cell chose, the first cell alone gave (+4/+3) at 0.67 eV; (+3/+2) at 0.75 eV; (+2/+1) at 0.84 eV; (+1/0) at 2.21 eV; (0/−1) at 2.41 eV; (−1/−2) at 2.47 eV. Not all of that is settled. A still larger cell might move (+2/+1) and (+1/0) by up to as much again, either way.", "At a charge of −2, it has 6 O at 2.03 Å, where Ti had 6 O at 1.95 Å. At a charge of −1, with one unpaired electron and 76% of the atoms' spin on one Ru, it has 6 O at 1.99 to 2.03 Å, where Ti had 6 O at 1.95 Å. At a charge of 0, with two unpaired electrons and 74% of the atoms' spin on one Ru, it has 6 O at 1.94 to 2.00 Å, where Ti had 6 O at 1.95 Å. At a charge of +1, with three unpaired electrons and 70% of the atoms' spin on one Ru, it has 6 O at 1.94 Å, where Ti had 6 O at 1.95 Å. At a charge of +2, with two unpaired electrons and 67% of the atoms' spin on one Ru, it has 6 O at 1.89 to 1.94 Å, where Ti had 6 O at 1.95 Å.", "At a charge of 0 the defect can capture a hole from the valence-band top, which frees 2.10 eV. The atoms then move, by 1.0 amu^½ Å in mass-weighted distance, and give 0.80 eV to phonons, so the emission peaks at 1.30 eV. Of that relaxation, 0.41 eV is the correction for the cell's size, mostly for the ions' polarisation beyond it. The motion and its forces are only those within the cell. By the forces that set off that motion, the phonons' mean energy is 86 meV, and so the Huang–Rhys factor is 9.3. That makes the band 0.62 eV wide at half its height in the cold, and 0.64 eV at 300 K. The two states' parabolas cross 0.53 eV up, which is the classical barrier to capture without light. Any error in HSE06's gap passes into these energies. Stiff modes rule the phonons' mean energy, so the Huang–Rhys factor is a lower bound. This isn't the light of a transition within Ru's own d or f shells, which wasn't calculated. The hole is taken from its band's edge, though by this method it first traps itself in this crystal, by perhaps 0.15 eV, which would lower the zero-phonon line by as much. In our tests of an earlier version of this method in GaN, emission peaks were 0.15 to 0.9 eV too low, or 4 to 26% of its gap.", "Where Ru has a partly filled d or f shell, its levels are less sure, since r²SCAN misplaces such a shell.", "At a charge of +4 the larger supercell gave no usable energy for its lowest state, so that charge's energy and levels aren't settled. Whether a charge more positive than +2 is stable isn't known, since that turns on an energy that this method can't give.", "These numbers aren't settled, and are only for information. With the Fermi level at the valence-band top, the formation energy came out at −4.04 eV at a charge of +4 and −3.37 eV at +3. Counted from the valence-band top, the runs put the level (+4/+2) at 0.62 eV.", "O₂ is taken as no richer than at 1000 K and 1 bar, and all else is at 0 K. With the Fermi level less than 2.09 eV above the valence-band top, or less than 0.93 eV below the conduction-band bottom, its energy is below zero, so it would form until it had pushed the Fermi level back.", "The charge −1 is stable by only 0.03 eV, which is within this method's error, so it may not be stable at all. In such a compound of Ti, HSE06's gap may be too wide as well as too narrow, and the levels' depths err with it. The edges' error also passes into the formation energies of charged states, and of those with a shallow or localised carrier.", "The chemical potentials rest on energies at 0 K in r²SCAN, by our DFT code, of the elements, the host and any competing phases, each relaxed within its symmetry and searched for lower magnetic states in small cells. Those phases were picked from lists of known and predicted crystals by earlier calculations and learned potentials' estimates, so one may have been missed. Unmeasured cells that seem to be only the host with a little of the guest weren't counted.", "The formation energy depends only on the difference between the two chemical potentials, and other pairs may give the same.", "The potentials depend on a compound of which our lists have no measured structure. If it isn't really so stable, the defect would usually cost less.", "No charge more positive than +4 was calculated, though it may reach one, so a level may be missing, and the formation energy too high."], "on HSE06": ["Our DFT code then relaxed the perfect cell and seven of the defect's structures in HSE06, on the same lattice. The perfect cell's atoms hardly moved. The valence-band top is the perfect cell's highest level, moved by HSE06's step from its k-point to the true top, and the gap of 3.3 eV is HSE06's by our DFT code.", "The study in r²SCAN has these doubts. At a charge of +4 the larger supercell gave no usable energy for its lowest state, so that charge's energy and levels aren't settled. Whether a charge more positive than +2 is stable isn't known, since that turns on an energy that this method can't give. The hybrid started only from its structures, so a level beside a charge of +4 isn't settled here either.", "At each structure's end our DFT code searched for a lower electronic state, with the net spin free. The atoms were held in that search, so it can miss a state that is lower only once they have moved. For the states that count it found none more than 0.03 eV lower.", "With r²SCAN, VASP also relaxed the states that are stable or nearly so in a larger supercell, of 130 atoms whose images lie 12.4 Å apart, and corrected them likewise. That changed their energies by +0.34 eV at +3, +0.16 eV at +2, +0.03 eV at +1, −0.08 eV at 0, −0.11 eV at −1 and −0.13 eV at −2. One more state was run in that cell, but at a charge of +4, a filled level lies too near an empty one there to be sure that it holds its electrons, so its energy is less sure. HSE06 wasn't run in that cell, and its energies at those charges are given the same changes. A still larger cell might move a level by up to as much again, either way. Any other charge takes the change of the nearest one that was repeated, or of that one's earlier structure where the larger cell chose another.", "As the Fermi level rises through the gap, the defect's charge seems to go from +4 to +3, then +2, then +1, then 0, then −1, then −2. (+4/+3) isn't settled, and came out 0.18 eV above the valence-band top and 3.15 eV below the conduction-band bottom. (+3/+2) lies 0.22 eV above the valence-band top and 3.11 eV below the conduction-band bottom. (+2/+1) lies 0.46 eV above the valence-band top and 2.87 eV below the conduction-band bottom. (+1/0) lies 1.84 eV above the valence-band top and 1.49 eV below the conduction-band bottom. (0/−1) lies 2.29 eV above the valence-band top and 1.04 eV below the conduction-band bottom. (−1/−2) lies 2.60 eV above the valence-band top and 0.73 eV below the conduction-band bottom.", "Counting from the valence-band top, the study from r²SCAN's energies, in the same gap, has (+4/+2) at 0.62 eV; (+2/+1) at 0.71 eV; (+1/0) at 2.10 eV; (0/−1) at 2.38 eV; (−1/−2) at 2.44 eV. Not all of that study's levels are settled.", "At a charge of −2, it has 6 O at 2.04 Å, where Ti had 6 O at 1.95 Å. At a charge of −1, with one unpaired electron and 75% of the atoms' spin on one Ru, it has 6 O at 2.00 to 2.04 Å, where Ti had 6 O at 1.95 Å. At a charge of 0, with two unpaired electrons and 70% of the atoms' spin on one Ru, it has 6 O at 1.92 to 1.99 Å, where Ti had 6 O at 1.95 Å. At a charge of +1, with three unpaired electrons and 65% of the atoms' spin on one Ru, it has 6 O at 1.93 Å, where Ti had 6 O at 1.95 Å. At a charge of +2, with two unpaired electrons and 62% of the atoms' spin on one Ru, it has 6 O at 1.87 to 1.94 Å, where Ti had 6 O at 1.95 Å.", "The defect's own relaxation in HSE06 gained 0.21 eV at +4, 0.14 eV at +3, 0.08 eV at +2, 0.03 eV at +1, 0.02 eV at 0, 0.02 eV at −1 and 0.05 eV at −2.", "At a charge of 0 the defect can capture a hole from the valence-band top, which frees 1.84 eV. The atoms then move, by 1.0 amu^½ Å in mass-weighted distance, and give 0.85 eV to phonons, so the emission peaks at 0.99 eV. Of that relaxation, 0.43 eV is the correction for the cell's size, mostly for the ions' polarisation beyond it. The motion and its forces are only those within the cell. By the forces that set off that motion, the phonons' mean energy is 85 meV, and so the Huang–Rhys factor is 10. That makes the band 0.63 eV wide at half its height in the cold, and 0.66 eV at 300 K. The two states' parabolas cross 0.29 eV up, which is the classical barrier to capture without light. Any error in HSE06's gap passes into these energies. Stiff modes rule the phonons' mean energy, so the Huang–Rhys factor is a lower bound. This isn't the light of a transition within Ru's own d or f shells, which wasn't calculated. This hybrid's light, as it's calculated here, wasn't checked against measurement.", "Where Ru has a partly filled d or f shell, its levels are less sure, since its starting structures and spins come from semilocal functionals, and a hybrid too can misplace such a shell. That near the valence-band top, and at so high a charge, (+4/+3) and (+3/+2) may not lie in the gap at all, given the error of the correction for the cell's size.", "In such a compound of Ti, HSE06's gap may be too wide as well as too narrow, and the levels' depths err with it."], "on DD-RSH-CAM": ["Our DFT code then relaxed the perfect cell and seven of the defect's structures in DD-RSH-CAM, on the same lattice. The perfect cell's atoms hardly moved. The valence-band top is the perfect cell's highest level, moved by DD-RSH-CAM's step from its k-point to the true top, and the gap of 4.3 eV is DD-RSH-CAM's by our DFT code. DD-RSH-CAM's share of exact exchange falls from 100% at short range to 18% at long range, which is the inverse of the crystal's electronic permittivity, and is half way between at 0.3 Å. Where a band edge is made of d levels whose shell isn't full, DD-RSH-CAM's gap can be far too wide: by 1 to 3 eV in the monoxides from MnO to NiO (Liu et al., 2020, J. Phys.: Condens. Matter 32, 015502). In our tests it is 0.7 eV too wide in TiO₂, whose shell is empty, and in LiCoO₂, whose cobalt has no moment, it is 6.5 eV where HSE06 gives 4.2.", "The study in r²SCAN has these doubts. At a charge of +4 the larger supercell gave no usable energy for its lowest state, so that charge's energy and levels aren't settled. Whether a charge more positive than +2 is stable isn't known, since that turns on an energy that this method can't give. The hybrid started only from its structures, so a level beside a charge of +4 isn't settled here either.", "At each structure's end our DFT code searched for a lower electronic state, with the net spin free. The atoms were held in that search, so it can miss a state that is lower only once they have moved. At a charge of +4 it found a state 0.21 eV lower, with a net moment of 0.0 μB, which isn't counted, since the host's atoms take moments in it.", "With r²SCAN, VASP also relaxed the states that are stable or nearly so in a larger supercell, of 130 atoms whose images lie 12.4 Å apart, and corrected them likewise. That changed their energies by +0.34 eV at +3, +0.16 eV at +2, +0.03 eV at +1, −0.08 eV at 0, −0.11 eV at −1 and −0.13 eV at −2. One more state was run in that cell, but at a charge of +4, a filled level lies too near an empty one there to be sure that it holds its electrons, so its energy is less sure. DD-RSH-CAM wasn't run in that cell, and its energies at those charges are given the same changes. A still larger cell might move a level by up to as much again, either way. Any other charge takes the change of the nearest one that was repeated, or of that one's earlier structure where the larger cell chose another.", "As the Fermi level rises through the gap, the defect's charge seems to go from +4 to +3, then +2, then +1, then 0, then −1, then −2. (+4/+3) isn't settled, and came out 0.19 eV above the valence-band top and 4.08 eV below the conduction-band bottom. (+3/+2) lies 0.33 eV above the valence-band top and 3.94 eV below the conduction-band bottom. (+2/+1) lies 0.51 eV above the valence-band top and 3.76 eV below the conduction-band bottom. (+1/0) lies 2.24 eV above the valence-band top and 2.03 eV below the conduction-band bottom. (0/−1) lies 2.76 eV above the valence-band top and 1.51 eV below the conduction-band bottom. (−1/−2) lies 3.17 eV above the valence-band top and 1.10 eV below the conduction-band bottom.", "Counting from the valence-band top, the study from r²SCAN's energies, in HSE06's gap of 3.3 eV, has (+4/+2) at 0.62 eV; (+2/+1) at 0.71 eV; (+1/0) at 2.10 eV; (0/−1) at 2.38 eV; (−1/−2) at 2.44 eV. That puts (+4/+2) 2.71 eV, (+2/+1) 2.62 eV, (+1/0) 1.23 eV, (0/−1) 0.95 eV and (−1/−2) 0.89 eV below HSE06's conduction-band bottom. Not all of that study's levels are settled.", "At a charge of −2, it has 6 O at 2.06 Å, where Ti had 6 O at 1.95 Å. At a charge of −1, with one unpaired electron and 78% of the atoms' spin on one Ru, it has 6 O at 2.00 to 2.04 Å, where Ti had 6 O at 1.95 Å. At a charge of 0, with two unpaired electrons and 74% of the atoms' spin on one Ru, it has 6 O at 1.92 to 2.00 Å, where Ti had 6 O at 1.95 Å. At a charge of +1, with three unpaired electrons and 69% of the atoms' spin on one Ru, it has 6 O at 1.93 Å, where Ti had 6 O at 1.95 Å. At a charge of +2, with two unpaired electrons and 67% of the atoms' spin on one Ru, it has 6 O at 1.86 to 1.94 Å, where Ti had 6 O at 1.95 Å.", "The defect's own relaxation in DD-RSH-CAM gained 0.36 eV at +4, 0.28 eV at +3, 0.11 eV at +2, 0.05 eV at +1, 0.02 eV at 0, 0.03 eV at −1 and 0.16 eV at −2.", "At a charge of 0 the defect can capture a hole from the valence-band top, which frees 2.24 eV. The atoms then move, by 1.1 amu^½ Å in mass-weighted distance, and give 0.94 eV to phonons, so the emission peaks at 1.29 eV. Of that relaxation, 0.43 eV is the correction for the cell's size, mostly for the ions' polarisation beyond it. The motion and its forces are only those within the cell. By the forces that set off that motion, the phonons' mean energy is 87 meV, and so the Huang–Rhys factor is 11. That makes the band 0.67 eV wide at half its height in the cold, and 0.70 eV at 300 K. The two states' parabolas cross 0.44 eV up, which is the classical barrier to capture without light. Any error in DD-RSH-CAM's gap passes into these energies. Stiff modes rule the phonons' mean energy, so the Huang–Rhys factor is a lower bound. This isn't the light of a transition within Ru's own d or f shells, which wasn't calculated. This hybrid's light, as it's calculated here, wasn't checked against measurement.", "Where Ru has a partly filled d or f shell, its levels are less sure, since its starting structures and spins come from semilocal functionals, and a hybrid too can misplace such a shell. That near the valence-band top, and at so high a charge, (+4/+3) may not lie in the gap at all, given the error of the correction for the cell's size.", "The charge +2 is stable by only 0.09 eV, which is within this method's error, so it may not be stable at all.", "The search can miss holes that are trapped on separate anions, and the hybrid was given a further start for them only where its notes say so, on one choice of atoms. So a state with several holes may lie lower than any here, by some tenths of an eV or more, which would move or add levels on the valence band's side."]}, "run_times": ["HSE06 single point, with a search for lower states, in our DFT code, 2 runs (60 atoms): 207 to 261 s each on 8 vCPUs (AMD EPYC).", "HSE06 relaxation, with a search for lower states, in our DFT code, 8 runs (60 atoms): 83 to 1,747 s each on 8 vCPUs (AMD EPYC, Intel Xeon).", "HSE06 band edges of the host in our DFT code (5 atoms): 6 s on 16 vCPUs (AMD EPYC).", "DD-RSH-CAM single point, with a search for lower states, in our DFT code, 2 runs (60 atoms): 386 to 1,549 s each on 8 vCPUs (AMD EPYC, Intel Xeon).", "DD-RSH-CAM relaxation, with a search for lower states, in our DFT code, 8 runs (60 atoms): 120 to 10,093 s each on 8 vCPUs (AMD EPYC, Intel Xeon).", "DD-RSH-CAM band edges of the host in our DFT code (5 atoms): 7 s on 16 vCPUs (AMD EPYC).", "HSE06 single point of a reference in our DFT code, 2 runs (2 atoms): 37 to 45 s each on 8 vCPUs (AMD EPYC).", "r²SCAN single point, with a search for lower states, in our DFT code, 7 runs (60 atoms): 43 to 172 s each on 8 vCPUs (AMD EPYC, Intel Xeon).", "r²SCAN single point of a reference in our DFT code, 2 runs (2 atoms): 6 to 10 s each on 8 vCPUs (AMD EPYC).", "G₀W₀ of the host in our DFT code (5 atoms): 16 s on 16 vCPUs (Intel Xeon).", "G₀W₀ of a doped supercell in our DFT code (60 atoms): 68 s on 16 vCPUs (Intel Xeon)."]}